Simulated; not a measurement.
{"formula": "Mg2Pt3Al5", "space_group": "Cmc2_1", "property": "relaxed structure and formation energy", "method": {"name": "r²SCAN", "program": "dft", "known_error": "On alloys and other crystals with few anions or none in our tests, it missed measured formation enthalpies by 0.05 eV per atom and volumes by 1.5% on average. Its competing phases and elements may have used any of our builds. Put on one zero, their energies agreed within 0.13 meV per atom in nine of ten, but about one magnetic run in fifty ended in another state."}, "notes": ["A learned potential took the relaxation's first steps, and DFT finished it. No distortion of lower symmetry was looked for, except any that an order of spins or orbitals brings, so the crystal may be unstable against one.", "The values with spin–orbit coupling rest on a further run, with no atom moved. All the others leave it out.", "The hull is built from a list of measured and predicted phases of these elements, in the same method. Most of those were relaxed by a learned potential and then loosely by DFT, which in a few left the potential's cell as it was.", "In our tests the cohesive energies of 22 transition metals missed by 0.4 eV per atom on average, and a compound carries its elements' errors in proportion.", "The states at the Fermi level are averaged over about 0.1 eV.", "A label such as Mg1 counts that element's sites, in the structure's order.", "The formation energy is relative to hcp Mg, fcc Pt and fcc Al.", "Our list of phases has no other structure of this formula, so none was compared."], "structure": {"cell": {"a": 4.16, "b": 24.26, "c": 6.573}, "sites": [["Mg", "4a", 0, 0.0254, 0], ["Mg", "4a", 0, 0.316, 0.1554], ["Pt", "4a", 0, 0.1175, 0.7706], ["Pt", "4a", 0, 0.2764, 0.6855], ["Pt", "4a", 0, 0.4591, 0.7925], ["Al", "4a", 0, 0.0946, 0.3936], ["Al", "4a", 0, 0.2053, 0.9728], ["Al", "4a", 0, 0.2099, 0.3895], ["Al", "4a", 0, 0.3771, 0.5485], ["Al", "4a", 0, 0.4406, 0.1731]], "relaxed_in": "r²SCAN", "before_relaxation": {"source": "a calculated one from the Alexandria database", "space_group": "Cmc2_1", "cell": {"a": 4.159, "b": 24.292, "c": 6.72}, "sites": [["Mg", "4a", 0, 0.0243, 0], ["Mg", "4a", 0, 0.3182, 0.1296], ["Pt", "4a", 0, 0.115, 0.7683], ["Pt", "4a", 0, 0.2733, 0.6536], ["Pt", "4a", 0, 0.4579, 0.7885], ["Al", "4a", 0, 0.0968, 0.3887], ["Al", "4a", 0, 0.2062, 0.9451], ["Al", "4a", 0, 0.2092, 0.3544], ["Al", "4a", 0, 0.3765, 0.5406], ["Al", "4a", 0, 0.4419, 0.1665]]}}, "values": {"formation_energy_eV_per_atom": -0.803, "energy_above_hull_meV_per_atom": 81, "cohesive_energy_eV_per_atom": 4.64, "band_gap_eV": 0.0, "states_at_fermi_level_per_eV_per_atom": 0.3, "unenhanced_sommerfeld_coefficient_mJ_per_K2_per_mol_of_atoms": 0.72, "density_g_per_cm3": 7.7, "volume_Å3_per_atom": 16.58, "magnetic_order": "none", "formation_energy_with_spin_orbit_eV_per_atom": -0.794, "band_gap_with_spin_orbit_eV": 0.0, "states_at_fermi_level_with_spin_orbit_per_eV_per_atom": 0.31, "dimensions_of_bonding": 3, "is_polar": true, "nearest_neighbours_Å": {"Pt–Al": 2.5, "Mg–Pt": 2.69}, "neighbours": {"Mg1": "5 Pt (1 at 2.69, 2 at 2.86 and 2 at 2.96 Å) and 8 Al at 3.00 to 3.17 Å", "Mg2": "5 Pt (2 at 2.74, 2 at 3.07 and 1 at 3.23 Å) and 10 Al (8 at 2.79 to 3.03 and 2 at 3.46 Å)", "Pt1": "6 Al at 2.51 to 2.77 Å and 3 Mg (1 at 2.69 and 2 at 2.74 Å)", "Pt2": "7 Al at 2.50 to 2.60 Å and 3 Mg (2 at 3.07 and 1 at 3.23 Å)", "Pt3": "5 Al (3 at 2.54, 1 at 2.55 and 1 at 2.56 Å) and 4 Mg (2 at 2.86 and 2 at 2.96 Å)", "Al1": "3 Pt at 2.54 Å, 5 Al (1 at 2.80, 2 at 2.90 and 2 at 3.15 Å) and 4 Mg (1 at 3.00, 1 at 3.08 and 2 at 3.46 Å)", "Al2": "4 Pt (1 at 2.51, 2 at 2.55 and 1 at 2.56 Å), 5 Al (1 at 2.74, 2 at 2.93 and 2 at 2.98 Å) and 3 Mg (1 at 2.94 and 2 at 2.99 Å)", "Al3": "3 Pt (2 at 2.50 and 1 at 2.53 Å), 4 Al (1 at 2.74, 1 at 2.80 and 2 at 2.98 Å) and 3 Mg (2 at 2.79 and 1 at 3.00 Å)", "Al4": "4 Pt (1 at 2.56, 1 at 2.60 and 2 at 2.77 Å), 5 Al (1 at 2.91, 2 at 2.93 and 2 at 3.15 Å) and 3 Mg (1 at 2.98 and 2 at 3.17 Å)", "Al5": "4 Pt (1 at 2.54, 1 at 2.55 and 2 at 2.59 Å), 3 Al (2 at 2.90 and 1 at 2.91 Å) and 5 Mg (1 at 3.03, 2 at 3.10 and 2 at 3.14 Å)"}, "shortest_distances_of_other_pairs_Å": {"Mg–Mg": 3.51, "Pt–Pt": 3.84}, "lowest_mixture_of_other_formulas": [{"formula": "PtAl2", "space_group": "Fm-3m", "share_of_atoms": 0.6, "formation_energy_eV_per_atom": -0.966, "structure_is_from": "the Materials Project"}, {"formula": "Mg2PtAl", "space_group": "P6_3/mmc", "share_of_atoms": 0.4, "formation_energy_eV_per_atom": -0.759, "structure_is_from": "OQMD"}], "energy_above_that_mixture_meV_per_atom": 81}, "notes_on_the_results": {"notes": ["No lower state came from starting with parallel spins."]}, "run_times": {"relaxation_and_ground_state": ["The learned potential PET-MAD, first guess at the structure, which DFT may not use (20 atoms): 12 s on 4 vCPUs (Intel Xeon).", "r²SCAN single point, 2 runs (20 atoms): 43 s (120 k-points, light settings) and 53 s (36 k-points, spin-polarised) on 4 vCPUs (Intel Xeon).", "r²SCAN single point, 3 runs (20 atoms): from 14 s (120 k-points, spin-polarised, light settings) to 17 s (336 k-points) on 16 vCPUs (AMD EPYC), summing to 46 s.", "r²SCAN relaxation (20 atoms, 120 k-points, 8 steps): 69 s on 16 vCPUs (Intel Xeon).", "r²SCAN single point with band energies (20 atoms, 144 k-points, bands at 168 k-points): 31 s on 16 vCPUs (AMD EPYC).", "r²SCAN single point with density of states (20 atoms, 100 k-points, 800-point k-mesh for the density of states): 17 s on 16 vCPUs (AMD EPYC).", "r²SCAN+SOC single point with density of states (20 atoms, 100 k-points, 800-point k-mesh for the density of states): 60 s on 16 vCPUs (AMD EPYC).", "Together these used 67 vCPU-minutes."]}}